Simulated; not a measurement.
{"formula": "Au5Zn4", "space_group": "P6_3/mcm", "property": "Bader charges", "method": {"name": "r²SCAN, with Bader's analysis of the density", "program": "our DFT code", "known_error": "In our tests on over 100 crystals, our DFT code's and VASP's mean charges of an element differed by 0.01 e in the median, and by about 0.3 e at most, in perchlorates, where our DFT code's match a calculation with all the electrons."}, "notes": ["Sites are numbered by element in the order of the structure's list, and are given only where an element's atoms differ by 0.05 e or more.", "A Bader charge is not an oxidation state: in a salt it's usually smaller, and in an alloy it also counts how the atoms share the space.", "Our own script averages the atoms' charges, and gives any maximum of the density on a bond between two like atoms of a non-metal or metalloid to those atoms.", "Electrons between the atoms, as in an electride, count as an atom's unless the density has a maximum there.", "The values leave out spin–orbit coupling."], "values": {"mean_charges_e": {"Au": -0.49, "Zn": 0.61}, "charges_of_unlike_sites_e": {"Au1": -0.33, "Au2": -0.6, "Zn1": 0.53, "Zn2": 0.64}, "mean_basin_volumes_Å3": {"Au": 19.7, "Zn": 11.4}}, "structure": {"cell": {"a": 7.772, "c": 5.519}, "sites": [["Au", "4d", "1/3", "2/3", 0], ["Au", "6g", 0.2963, 0, 0.25], ["Zn", "2b", 0, 0, 0], ["Zn", "6g", 0.6344, 0, 0.25]], "relaxed_in": "r²SCAN", "starting_structure": "a calculated one from the Alexandria database"}, "ground_state": {"method": "r²SCAN", "program": "our DFT code", "energy_above_hull_meV_per_atom": 25, "magnetic_order": "none"}, "run_times": {"this_property": ["Our DFT code, r²SCAN single point with Bader charges (18 atoms, 441 k-points): 14 s on 16 vCPUs (AMD EPYC)."]}}